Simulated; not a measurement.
{"formula": "TlPbDyCl6", "space_group": "P-31c", "property": "relaxed structure and formation energy", "method": {"name": "r²SCAN+rVV10", "program": "Our DFT code, and our DFT code for spin–orbit coupling"}, "notes": ["A learned potential took the relaxation's first steps, and DFT finished it. No distortion of lower symmetry was looked for, except any that an order of spins or orbitals brings, so the crystal may be unstable against one.", "The values with spin–orbit coupling rest on a further run, with no atom moved. All the others leave it out. In our tests on four compounds of Pb, formation energies lay 0.12 eV per atom below measured enthalpies on average without the coupling, and 0.03 below with it.", "The hull is built from a list of measured and predicted phases of these elements, in the same method. Most of those were relaxed by a learned potential and then loosely by DFT, which in a few left the potential's cell as it was.", "Our list of phases has no other structure of this formula, so none was compared.", "Dy is calculated as trivalent, with its 4f electrons held in the core, so their moment and levels are left out. Its PAW file is pslibrary's, regenerated with an added f projector that was set by agreement with VASP.", "The gap in r²SCAN+rVV10 is usually too narrow, but the 4f levels that are left out, above all Pr's and Tb's, can really lie inside a wide gap, and make the real one narrower still.", "With spin–orbit coupling a gap in r²SCAN+rVV10 is usually too narrow, so it needn't be nearer the real one than the gap without."], "structure": {"cell": {"a": 7.282, "c": 12.666}, "sites": [["Tl", "2b", 0, 0, 0], ["Pb", "2c", "1/3", "2/3", 0.25], ["Dy", "2d", "2/3", "1/3", 0.25], ["Cl", "12i", 0.0256, 0.3826, 0.6303]], "relaxed_in": "r²SCAN+rVV10", "before_relaxation": {"source": "a calculated one from the Alexandria database", "space_group": "P-31c", "cell": {"a": 7.343, "c": 13.499}, "sites": [["Tl", "2b", 0, 0, 0], ["Pb", "2c", "1/3", "2/3", 0.25], ["Dy", "2d", "2/3", "1/3", 0.25], ["Cl", "12i", 0.0266, 0.3801, 0.6372]]}}, "values": {"formation_energy_eV_per_atom": -1.929, "energy_above_hull_meV_per_atom": 57, "band_gap_eV": 4.43, "gap_is_direct": true, "least_direct_gap_eV": 4.43, "density_g_per_cm3": 4.49, "volume_Å3_per_atom": 32.32, "magnetic_order_without_4f_moments": "none", "formation_energy_with_spin_orbit_eV_per_atom": -1.873, "band_gap_with_spin_orbit_eV": 3.67, "least_direct_gap_with_spin_orbit_eV": 3.7, "dimensions_of_bonding": 3, "is_polar": false, "nearest_neighbours_Å": {"Dy–Cl": 2.64, "Pb–Cl": 2.88, "Tl–Cl": 3.16}, "neighbours": {"Tl": "6 Cl at 3.16 Å [TlCl₆ octahedron, angles 85 to 95°]", "Pb": "6 Cl at 2.88 Å [PbCl₆ octahedron, angles 77 to 95°]", "Dy": "6 Cl at 2.64 Å [DyCl₆ octahedron, angles 85 to 95°]", "Cl": "1 Dy at 2.64 Å, 1 Pb at 2.88 Å and 1 Tl at 3.16 Å"}, "lowest_mixture_of_other_formulas": [{"formula": "Tl2DyCl5", "space_group": "Pnma", "share_of_atoms": 0.444, "formation_energy_eV_per_atom": -2.014, "structure_is_from": "Alexandria"}, {"formula": "PbCl2", "space_group": "Pnma", "share_of_atoms": 0.333, "formation_energy_eV_per_atom": -1.464, "structure_is_from": "the Materials Project"}, {"formula": "DyCl3", "space_group": "Cmcm", "share_of_atoms": 0.222, "formation_energy_eV_per_atom": -2.713, "structure_is_from": "the Materials Project"}], "energy_above_that_mixture_meV_per_atom": 57}, "notes_on_the_results": {"notes": ["Through its 6 Cl, Tl shares corners with 6 Pb and 6 Dy. Through its 6 Cl, Pb shares edges with 3 Dy, and corners with 6 Tl. Through its 6 Cl, Dy shares edges with 3 Pb, and corners with 6 Tl.", "The formation energy is relative to hcp Tl, fcc Pb, hcp Dy (with weak ferromagnetic 5d moments in r²SCAN+rVV10; another order or stacking of that metal may lie slightly lower) and Cl₂ molecules.", "Formation energies here have false steps from one lanthanide to the next. The energy above the hull mostly cancels these steps. These calculations overstate the lanthanides' contraction. In our r²SCAN tests against measured cells, insulators' volumes were typically 2% too large with Pr or Nd and 1 to 2% too small with Dy to Tm, against 0.5% too large with Y, La or Lu.", "No moments survive from a start with parallel spins.", "The band gap is direct, at Γ.", "The earlier builds can't add it with PAW files that hold 4f electrons in the core. The two runs' gaps are 3.67 eV with the coupling and 4.43 eV without it, and the gap that is given adds that change to the ground state's own."], "on_the_method": {"known_error": "On compounds with a large volume per atom in our tests, it missed measured formation enthalpies by 0.06 eV per atom and volumes by 1.7% on average. Its competing phases and elements may have used any of our builds. Put on one zero, their energies agreed within 0.13 meV per atom in nine of ten, but about one magnetic run in fifty ended in another state."}}, "run_times": {"relaxation_and_ground_state": ["The learned potential PET-OMat, first guess at the structure, which DFT may not use (18 atoms): 12 s on 4 vCPUs (AMD EPYC).", "Our DFT code, r²SCAN+rVV10 single point (18 atoms, 32 k-points, spin-polarised): 5 s on 16 vCPUs (AMD EPYC).", "Our DFT code, r²SCAN+rVV10 relaxation, 3 runs (18 atoms): from 10 s (32 k-points, 2 steps) to 30 s (32 k-points, 7 steps) on 16 vCPUs (Intel Xeon), summing to 54 s.", "Our DFT code, r²SCAN+rVV10 single point with band energies (18 atoms, 32 k-points, bands at 24 k-points): 12 s on 16 vCPUs (Intel Xeon).", "Our DFT code, r²SCAN+rVV10 single point with band energies (18 atoms, 32 k-points, bands at 3 k-points): 25 s on 4 vCPUs (Intel Xeon).", "Our DFT code, r²SCAN+rVV10 single point with band energies (18 atoms, 12 k-points, bands at 7 k-points): 26 s on 4 vCPUs (Intel Xeon).", "Our DFT code, r²SCAN+rVV10+SOC single point with band energies (18 atoms, 12 k-points, bands at 7 k-points, with a search for the band edges over many further k-points): 3.2 min on 4 vCPUs (Intel Xeon).", "Together these used 36 vCPU-minutes."]}}